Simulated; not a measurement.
{"formula": "Ti2Fe2Ir2GaAl", "space_group": "P-4m2", "property": "magnetic ground state among collinear orders", "method": {"name": "r²SCAN", "program": "dft", "known_error": "On insulators without a U in our tests, it told rightly whether a magnet has a net moment or is an antiferromagnet in 124 of 135, missed measured ordered moments by 0.4 μB on average, and gave an order to 9 of 22 that really have none. Its competing phases and elements may have used any of our builds. Put on one zero, their energies agreed within 0.13 meV per atom in nine of ten, but about one magnetic run in fifty ended in another state."}, "notes": ["The values leave out spin–orbit coupling.", "r²SCAN puts the magnetic metals Cr, Fe and Co too low in energy beside many of their compounds, so one that has been made can seem unstable, most of all where that element is among its competing phases.", "In an intermetallic compound, boride, carbide or silicide of a transition metal, the gap in r²SCAN can be too wide as well as too narrow."], "values": {"magnetic_order": "none", "kind_of_order_is_decided_in_this_method": true, "net_moment_μB_per_formula_unit": 0.0}, "structure": {"cell": {"a": 4.207, "c": 5.952}, "sites": [["Ti", "1a", 0, 0, 0], ["Ti", "1c", 0.5, 0.5, 0.5], ["Fe", "2g", 0, 0.5, 0.2507], ["Ir", "2g", 0, 0.5, 0.7473], ["Ga", "1b", 0.5, 0.5, 0], ["Al", "1d", 0, 0, 0.5]], "relaxed_in": "r²SCAN", "starting_structure": "a calculated one from the Open Quantum Materials Database"}, "ground_state": {"method": "r²SCAN", "program": "dft", "energy_above_hull_meV_per_atom": 23}, "notes_on_the_results": {"notes": ["No lower state came from starting with parallel or opposed spins."]}}